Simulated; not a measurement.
{"material": "amorphous Si₀.₈Y₀.₂O₁.₉ on GaN", "family": "amorphous insulators on GaN and silicon carbide", "design": {"channel": "GaN", "host": "Si", "guest": "Y", "share": 0.2, "nitrogen": 0}, "what": "one cell of amorphous Si₀.₈Y₀.₂O₁.₉", "formula": "Y8O76Si32", "method": "Quenched from the melt with the learned potential PET-MAD, which also gave the vibrations, and relaxed with its cell in r²SCAN (our DFT code). The gap with vibrations is from one snapshot, so its difference from the gap at rest is noisy. A gap is at Γ. It passes over one filled level for every 20 anions, and up to as many empty ones that are spread over fewer than ten atoms. The optical permittivity is from r²SCAN in VASP.", "check_against_measurements": {"summary": "Barriers for holes were compared with 18 photoemission values from three groups, mostly of simple oxides on GaN. A change of insulator within one group's values was 0.63 eV off, against 1.03 eV for predicting no change, but among the metal oxides alone it was hardly better than predicting no change. Barriers for electrons failed the same check (1.6 eV off, no better than no change), and oxynitrides, the interface's own dipole and the other properties are unchecked.", "properties": {"barrier for holes": {"bar": "missed, with an error in a change of 0.63 eV, where 0.5 was allowed and predicting no change gives 1.03", "least_change_taken_as_resolved": "0.65 eV"}}, "failed": {"barrier for electrons": "an error in a change of 1.63 eV, against a bar of 0.50 and 1.60 for predicting no change"}}, "known_limit": "Against 12 measured cases on GaN and SiC, ten of this method's conduction edges were within about 0.8 eV, as often high as low. MgO's was about 3 eV too low, and that of an oxide of Al and Ti 1.5 eV too high. So a change in the barrier for electrons between insulators was no better than predicting none.", "caveats": ["By our own rule, a cell is partly crystallised if its cations' strongest Bragg peak is over half a perfect crystal's. Glassy ones have 0.15 to 0.4 of it, and some lie between.", "The hybrid's gaps of these glasses can miss those of real films by about 2 eV either way. Silica's is 9.9 eV against a measured 8.9 (Afanas'ev and Stesmans, 2000), and MgO's barriers on GaN are 2.3 eV for holes and 0.1 for electrons, against a measured 1.2 and 2.8 (Supardan and colleagues, 2019)."], "quench_ps": 13.8, "partly_crystallised": false, "density_g_cm3": 2.671, "optical_permittivity_zz": 2.335, "gap_ev": {"r2scan": 5.053, "hse06": 6.126, "dielectric_dependent_pbe0": 8.624, "dielectric_dependent_pbe0_with_vibrations": 8.775}, "cations": {"Si": {"anions_around": 4.0, "median_bond_angstrom": 1.621}, "Y": {"anions_around": 5.75, "median_bond_angstrom": 2.314}}, "largest_force_left_ev_angstrom": 0.014, "structure_from_learned_potential": {"lattice_angstrom": [[12.028, 0.0, 0.0], [0.0, 12.028, 0.0], [0.0, 0.0, 12.028]], "sites_fractional": [["O", 0.1548, 0.6041, 0.8356], ["Si", 0.3824, 0.0555, 0.7851], ["O", 0.6778, 0.4778, 0.1928], ["O", 0.7139, 0.3816, 0.6312], ["Si", 0.7318, 0.3448, 0.7613], ["O", 0.9283, 0.4612, 0.1973], ["Y", 0.2676, 0.527, 0.1275], ["O", 0.8174, 0.7264, 0.4037], ["Si", 0.5402, 0.7427, 0.8819], ["O", 0.4541, 0.4385, 0.7508], ["O", 0.5007, 0.0056, 0.8253], ["Si", 0.8981, 0.7011, 0.8544], ["O", 0.1969, 0.9107, 0.1278], ["Y", 0.7129, 0.252, 0.4775], ["O", 0.7357, 0.6938, 0.1582], ["O", 0.8291, 0.9054, 0.2743], ["Si", 0.4047, 0.8241, 0.5707], ["Si", 0.6939, 0.4974, 0.5546], ["O", 0.7378, 0.4437, 0.4381], ["Y", 0.2338, 0.3254, 0.4197], ["O", 0.061, 0.0147, 0.2764], ["O", 0.6532, 0.4229, 0.8345], ["O", 0.1084, 0.4105, 0.506], ["O", 0.2514, 0.4888, 0.6787], ["O", 0.5967, 0.7518, 0.0065], ["Y", 0.89, 0.7036, 0.5756], ["O", 0.3058, 0.9521, 0.7499], ["O", 0.9312, 0.1965, 0.2967], ["Si", 0.4964, 0.6034, 0.4568], ["O", 0.7524, 0.1077, 0.3815], ["O", 0.8463, 0.9067, 0.5055], ["Si", 0.9295, 0.3796, 0.0917], ["O", 0.3558, 0.3195, 0.5841], ["O", 0.0605, 0.4221, 0.7763], ["O", 0.2248, 0.4648, 0.3019], ["O", 0.008, 0.2692, 0.0916], ["O", 0.1665, 0.6185, 0.4524], ["Si", 0.5594, 0.9045, 0.2969], ["Y", 0.3234, 0.7884, 0.1462], ["O", 0.375, 0.5451, 0.4307], ["O", 0.5491, 0.223, 0.5274], ["Si", 0.0696, 0.5364, 0.5014], ["Si", 0.0978, 0.1835, 0.0365], ["O", 0.5462, 0.6183, 0.8341], ["Si", 0.2972, 0.2432, 0.9092], ["Si", 0.0302, 0.1228, 0.3521], ["Y", 0.9877, 0.9638, 0.8394], ["O", 0.4034, 0.6349, 0.0938], ["O", 0.9704, 0.4464, 0.9789], ["O", 0.9859, 0.0768, 0.4694], ["O", 0.4979, 0.4637, 0.9732], ["Si", 0.6979, 0.3528, 0.1523], ["O", 0.7585, 0.5985, 0.609], ["O", 0.4116, 0.2693, 0.9719], ["Si", 0.5747, 0.9318, 0.7382], ["Si", 0.1322, 0.5258, 0.7296], ["O", 0.8267, 0.1169, 0.6093], ["O", 0.1905, 0.6767, 0.0381], ["O", 0.8006, 0.087, 0.1575], ["O", 0.4626, 0.7264, 0.5024], ["Si", 0.7611, 0.9594, 0.1702], ["Si", 0.7837, 0.855, 0.3911], ["O", 0.3094, 0.1133, 0.8796], ["Si", 0.4718, 0.3562, 0.0543], ["Si", 0.9483, 0.4478, 0.8475], ["O", 0.1874, 0.2719, 0.9783], ["O", 0.0603, 0.5893, 0.6322], ["O", 0.1361, 0.1987, 0.3704], ["O", 0.1945, 0.8106, 0.854], ["O", 0.989, 0.9754, 0.6621], ["O", 0.6293, 0.9605, 0.1958], ["O", 0.8014, 0.3384, 0.0673], ["O", 0.6492, 0.8661, 0.3914], ["Si", 0.2601, 0.5799, 0.3654], ["Si", 0.3109, 0.8237, 0.7877], ["O", 0.8941, 0.7817, 0.7495], ["O", 0.27, 0.6673, 0.2662], ["O", 0.1749, 0.1305, 0.1354], ["O", 0.4101, 0.7876, 0.8757], ["O", 0.9512, 0.5691, 0.4514], ["Si", 0.7326, 0.7606, 0.0433], ["O", 0.8389, 0.0518, 0.8299], ["Si", 0.9136, 0.0167, 0.5618], ["Si", 0.4267, 0.1993, 0.5659], ["O", 0.615, 0.8214, 0.8028], ["Si", 0.3393, 0.3908, 0.7023], ["O", 0.2871, 0.3095, 0.793], ["Si", 0.1372, 0.7064, 0.9218], ["O", 0.3531, 0.1375, 0.4677], ["O", 0.7022, 0.2142, 0.7601], ["O", 0.337, 0.9115, 0.491], ["O", 0.8573, 0.3601, 0.8036], ["Si", 0.7644, 0.0969, 0.7324], ["O", 0.5604, 0.5263, 0.5492], ["O", 0.5874, 0.3014, 0.095], ["Si", 0.8044, 0.1604, 0.2708], ["O", 0.0071, 0.7468, 0.9265], ["O", 0.9109, 0.5734, 0.815], ["O", 0.2781, 0.0136, 0.2993], ["O", 0.392, 0.3994, 0.1496], ["Y", 0.5603, 0.6272, 0.1761], ["O", 0.4848, 0.0001, 0.357], ["O", 0.6734, 0.0059, 0.6934], ["Si", 0.5359, 0.4856, 0.8471], ["O", 0.5746, 0.6119, 0.3511], ["O", 0.4093, 0.1354, 0.6814], ["Si", 0.1764, 0.0151, 0.2054], ["O", 0.5, 0.8963, 0.6327], ["O", 0.7297, 0.2758, 0.2625], ["O", 0.4845, 0.8087, 0.2393], ["Y", 0.8156, 0.558, 0.3054], ["O", 0.7947, 0.7051, 0.9391], ["O", 0.0532, 0.0915, 0.9511], ["Si", 0.3603, 0.0141, 0.4038], ["O", 0.7793, 0.8875, 0.0567], ["O", 0.3276, 0.7634, 0.6675]]}, "structure_after_r2scan": {"lattice_angstrom": [[12.428, 0.247, -0.356], [0.247, 12.083, -0.222], [-0.356, -0.222, 11.716]], "sites_fractional": [["O", 0.1559, 0.6063, 0.837], ["Si", 0.4036, 0.0694, 0.8079], ["O", 0.6876, 0.4795, 0.1673], ["O", 0.7144, 0.373, 0.6085], ["Si", 0.737, 0.3427, 0.7437], ["O", 0.9267, 0.4489, 0.194], ["Y", 0.2938, 0.5272, 0.1234], ["O", 0.7906, 0.7163, 0.4119], ["Si", 0.5496, 0.7403, 0.8717], ["O", 0.4501, 0.4389, 0.7294], ["O", 0.5224, 0.0163, 0.8376], ["Si", 0.9071, 0.7045, 0.8651], ["O", 0.1881, 0.9049, 0.1087], ["Y", 0.6595, 0.2788, 0.441], ["O", 0.7372, 0.6896, 0.1706], ["O", 0.8077, 0.9006, 0.287], ["Si", 0.4037, 0.8312, 0.5804], ["Si", 0.7052, 0.4998, 0.5484], ["O", 0.7319, 0.4542, 0.421], ["Y", 0.2097, 0.3081, 0.4159], ["O", 0.0534, 0.0095, 0.2534], ["O", 0.6532, 0.4222, 0.8116], ["O", 0.0938, 0.4109, 0.4899], ["O", 0.2412, 0.4892, 0.6751], ["O", 0.6109, 0.7281, 0.9981], ["Y", 0.8892, 0.703, 0.5798], ["O", 0.3167, 0.9728, 0.8012], ["O", 0.92, 0.1839, 0.2992], ["Si", 0.4958, 0.6053, 0.4665], ["O", 0.7363, 0.1316, 0.3853], ["O", 0.8386, 0.892, 0.515], ["Si", 0.9303, 0.368, 0.0835], ["O", 0.332, 0.3107, 0.5859], ["O", 0.0613, 0.4245, 0.7697], ["O", 0.2499, 0.4438, 0.3002], ["O", 0.0118, 0.2592, 0.0891], ["O", 0.1731, 0.6028, 0.4457], ["Si", 0.5487, 0.9105, 0.3011], ["Y", 0.3136, 0.7875, 0.1656], ["O", 0.3819, 0.5399, 0.4544], ["O", 0.5224, 0.2272, 0.5247], ["Si", 0.0697, 0.541, 0.4887], ["Si", 0.1019, 0.1773, 0.031], ["O", 0.5469, 0.62, 0.8073], ["Si", 0.2998, 0.2666, 0.9266], ["Si", 0.0172, 0.1021, 0.3501], ["Y", 0.9881, 0.9516, 0.8412], ["O", 0.3989, 0.6534, 0.0831], ["O", 0.9697, 0.4327, 0.9733], ["O", 0.9738, 0.0373, 0.4545], ["O", 0.5033, 0.472, 0.95], ["Si", 0.7048, 0.3525, 0.1285], ["O", 0.782, 0.5827, 0.6161], ["O", 0.3665, 0.3413, 0.0239], ["Si", 0.5833, 0.9374, 0.7433], ["Si", 0.1273, 0.5272, 0.7278], ["O", 0.8388, 0.0964, 0.6151], ["O", 0.1893, 0.6688, 0.0503], ["O", 0.7818, 0.0782, 0.163], ["O", 0.4624, 0.7261, 0.5226], ["Si", 0.7402, 0.9559, 0.1785], ["Si", 0.7658, 0.8462, 0.4002], ["O", 0.3695, 0.153, 0.9106], ["Si", 0.488, 0.3897, 0.0541], ["Si", 0.9519, 0.4483, 0.8388], ["O", 0.1813, 0.2597, 0.9682], ["O", 0.0589, 0.5925, 0.6249], ["O", 0.1178, 0.1741, 0.3878], ["O", 0.2133, 0.8074, 0.8707], ["O", 0.9993, 0.9492, 0.6595], ["O", 0.6136, 0.9665, 0.2031], ["O", 0.8067, 0.3259, 0.0507], ["O", 0.6373, 0.874, 0.4023], ["Si", 0.2734, 0.5606, 0.3721], ["Si", 0.3198, 0.8389, 0.8073], ["O", 0.8832, 0.7834, 0.7604], ["O", 0.288, 0.648, 0.2747], ["O", 0.1796, 0.1277, 0.1373], ["O", 0.4278, 0.7939, 0.8799], ["O", 0.9577, 0.5875, 0.4328], ["Si", 0.7367, 0.7484, 0.0513], ["O", 0.8428, 0.0433, 0.8352], ["Si", 0.9162, 0.9968, 0.5628], ["Si", 0.4113, 0.1955, 0.5698], ["O", 0.6208, 0.8216, 0.8022], ["Si", 0.3315, 0.3941, 0.7013], ["O", 0.2942, 0.3287, 0.8075], ["Si", 0.1474, 0.7098, 0.9283], ["O", 0.3359, 0.1313, 0.4689], ["O", 0.7166, 0.2134, 0.7526], ["O", 0.3354, 0.9082, 0.4886], ["O", 0.8587, 0.3714, 0.7835], ["Si", 0.7715, 0.0892, 0.7303], ["O", 0.5775, 0.5354, 0.5547], ["O", 0.5922, 0.306, 0.0652], ["Si", 0.7944, 0.1627, 0.273], ["O", 0.0208, 0.758, 0.9246], ["O", 0.9263, 0.5789, 0.8185], ["O", 0.2669, 0.9921, 0.295], ["O", 0.4637, 0.4616, 0.1669], ["Y", 0.5557, 0.6268, 0.1734], ["O", 0.4704, 0.0053, 0.359], ["O", 0.6759, 0.0041, 0.6931], ["Si", 0.5392, 0.4886, 0.822], ["O", 0.5527, 0.6142, 0.351], ["O", 0.4065, 0.1345, 0.6892], ["Si", 0.1682, 0.0078, 0.1934], ["O", 0.494, 0.9098, 0.6413], ["O", 0.7257, 0.2801, 0.2455], ["O", 0.48, 0.8133, 0.2399], ["Y", 0.8185, 0.5574, 0.2945], ["O", 0.8205, 0.6991, 0.9613], ["O", 0.0607, 0.0816, 0.9451], ["Si", 0.3503, 0.0084, 0.4033], ["O", 0.7573, 0.8802, 0.064], ["O", 0.324, 0.7914, 0.676]]}, "run_times": ["r²SCAN and HSE06 on the channel's crystal in our DFT code (4 atoms): 11 s on 16 vCPUs (Intel Xeon).", "melt, quench and vibrations of the glass with PET-MAD, 6 runs (116 atoms): 2,917 to 3,143 s each on 4 vCPUs (AMD EPYC).", "r²SCAN relaxation of the glass in our DFT code, 6 runs (116 atoms): 120 to 729 s each on 16 vCPUs (AMD EPYC, Intel Xeon).", "levels of the glass in our DFT code, once with HSE06 and twice with dielectric-dependent PBE0, 6 runs (116 atoms): 244 to 573 s each on 16 vCPUs (AMD EPYC, Intel Xeon).", "melt and quench of the insulator on the channel with PET-MAD, 10 runs (293 atoms): 871 to 1,643 s each on 16 vCPUs (AMD EPYC, Intel Xeon).", "r²SCAN relaxation of the stack in our DFT code, 10 runs (383 atoms): 288 to 1,454 s each on 16 vCPUs (AMD EPYC, Intel Xeon)."]}